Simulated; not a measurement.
{"series": "Wet etching by H₂O₂, as an oxidant, with 3 further water molecules: Ge–SiH₃, with OH or SiH₃ on the centre", "what_changes": "the number of SiH₃ groups on the centre", "about": "These values are gathered from the members' own records, and the series may have further members that aren't given here. A pair of members is compared in the methods that have both. The methods disagree on it if two put it in opposite orders, each by more than any stated margin, and it's otherwise too close to tell if one is within that margin. Signs are counted likewise. A percentage is null where the mean size is within the margin. Agreement between methods doesn't show that they're right.", "quantities": [{"quantity": "the free-energy barrier at 25 °C, in kJ/mol, as the largest rise from the separate reactants, their complex or an intermediate", "methods_and_checks": ["Each cluster is a free molecule, whose name gives the bond that breaks after a dash, or as atoms 1 and 2 of its SMILES, and one step's rate isn't a film's etch rate. The functionals' values are def2-TZVPD single points by PySCF 2.15.1, in SMD water unless another continuum is named, on B3LYP-D4's structures, which a learned potential proposed, and with B3LYP-D4's vibrations. Any CCSD(T) is Psi4 1.11's DLPNO, with MP2's correction to the basis limit and ωB97M-V's solvation. The separate reactants are the cluster alone, and the etchant with its waters, each at 1 mol/L but for water, which is pure. Every method's barrier is along the path whose top is the lowest found by ωB97M-V, though it may start from a minimum beside that path, and every method's highest free energy is on that same path, which needn't be the lowest by the other methods. These calculations missed their check against measurements. ωB97M-V's barriers are 13 kJ/mol (17%) off on average for molecules in water, and order 49 of 53 clearly different pairs rightly, but its differences are about as far off as the measured ones are large. Against films' etch rates it's 27 kJ/mol (30%) off for Si, Ge and their compounds, and 44 (54%) too low for metals' oxides. It orders only 24 of 35 clear pairs of films rightly, and wrongly makes nitride faster than silica in dilute HF, and Ge slower than Si in H₂O₂.", "In our oxidations by peroxides, ωB97M-V is on average 14 kJ/mol (about 12% of the barrier) above CCSD(T) at 100 highest saddles whose O–O is over 1.7 Å, by up to 49, but on average level with it at 292 shorter ones. So a barrier with a long O–O is probably too high, and its choice between two mechanisms with unlike O–O lengths is unreliable.", "The products' complex is the lowest oxidised form that was found, which may lie further steps beyond the last saddle."], "members": [{"member": "Ge(OH)₃–SiH₃", "note": "Oxidation in several steps.", "ωB97M-V": 97.3, "PBE0-D3(BJ)": 77.7, "r²SCAN-D4": 59.6, "LC-ωPBE-D3(BJ)": 118.6, "ωB97M-V in C-PCM": 103.7}, {"member": "Ge(SiH₃)(OH)₂–SiH₃", "note": "Oxidation in several steps.", "ωB97M-V": 84.9, "PBE0-D3(BJ)": 79.8, "r²SCAN-D4": 68.3, "LC-ωPBE-D3(BJ)": 110.6, "CCSD(T)": 98.0, "ωB97M-V in C-PCM": 86.0}, {"member": "Ge(SiH₃)₂(OH)–SiH₃", "note": "Oxidation in several steps.", "ωB97M-V": 82.1, "PBE0-D3(BJ)": 81.5, "r²SCAN-D4": 65.5, "LC-ωPBE-D3(BJ)": 119.3, "ωB97M-V in C-PCM": 85.2}, {"member": "Ge(SiH₃)₃–SiH₃", "note": "Oxidation in one step.", "ωB97M-V": 122.3, "PBE0-D3(BJ)": 112.6, "r²SCAN-D4": 94.2, "LC-ωPBE-D3(BJ)": 141.0, "ωB97M-V in C-PCM": 136.7}], "agreement": {"margin": 4.0, "all methods": {"on_each_member's_sign": {"agree": 4, "disagree": 0}, "on_each_pair's_order": {"agree": 3, "disagree": 2, "too_close_to_tell": 1}}, "PBE0-D3(BJ) against ωB97M-V": {"on_each_member's_sign": {"agree": 4, "disagree": 0}, "on_each_pair's_order": {"agree": 3, "disagree": 0, "too_close_to_tell": 3}, "mean_difference": -8.75, "mean_absolute_difference_as_percent_of_the_mean_size": 9.1, "mean_absolute_difference_in_changes_between_members_as_percent_of_their_mean_size": 46.3}, "r²SCAN-D4 against ωB97M-V": {"on_each_member's_sign": {"agree": 4, "disagree": 0}, "on_each_pair's_order": {"agree": 3, "disagree": 2, "too_close_to_tell": 1}, "mean_difference": -24.8, "mean_absolute_difference_as_percent_of_the_mean_size": 25.6, "mean_absolute_difference_in_changes_between_members_as_percent_of_their_mean_size": 56.2}, "LC-ωPBE-D3(BJ) against ωB97M-V": {"on_each_member's_sign": {"agree": 4, "disagree": 0}, "on_each_pair's_order": {"agree": 4, "disagree": 0, "too_close_to_tell": 2}, "mean_difference": 25.7, "mean_absolute_difference_as_percent_of_the_mean_size": 26.6, "mean_absolute_difference_in_changes_between_members_as_percent_of_their_mean_size": 45.0}, "ωB97M-V in C-PCM against ωB97M-V": {"on_each_member's_sign": {"agree": 4, "disagree": 0}, "on_each_pair's_order": {"agree": 5, "disagree": 0, "too_close_to_tell": 1}, "mean_difference": 6.25, "mean_absolute_difference_as_percent_of_the_mean_size": 6.5, "mean_absolute_difference_in_changes_between_members_as_percent_of_their_mean_size": 32.5}}}, {"quantity": "the path's highest free energy above the separate reactants at 25 °C, in kJ/mol", "methods_and_checks": ["Each cluster is a free molecule, whose name gives the bond that breaks after a dash, or as atoms 1 and 2 of its SMILES, and one step's rate isn't a film's etch rate. The functionals' values are def2-TZVPD single points by PySCF 2.15.1, in SMD water unless another continuum is named, on B3LYP-D4's structures, which a learned potential proposed, and with B3LYP-D4's vibrations. Any CCSD(T) is Psi4 1.11's DLPNO, with MP2's correction to the basis limit and ωB97M-V's solvation. The separate reactants are the cluster alone, and the etchant with its waters, each at 1 mol/L but for water, which is pure. Every method's barrier is along the path whose top is the lowest found by ωB97M-V, though it may start from a minimum beside that path, and every method's highest free energy is on that same path, which needn't be the lowest by the other methods. These calculations missed their check against measurements. ωB97M-V's barriers are 13 kJ/mol (17%) off on average for molecules in water, and order 49 of 53 clearly different pairs rightly, but its differences are about as far off as the measured ones are large. Against films' etch rates it's 27 kJ/mol (30%) off for Si, Ge and their compounds, and 44 (54%) too low for metals' oxides. It orders only 24 of 35 clear pairs of films rightly, and wrongly makes nitride faster than silica in dilute HF, and Ge slower than Si in H₂O₂.", "In our oxidations by peroxides, ωB97M-V is on average 14 kJ/mol (about 12% of the barrier) above CCSD(T) at 100 highest saddles whose O–O is over 1.7 Å, by up to 49, but on average level with it at 292 shorter ones. So a barrier with a long O–O is probably too high, and its choice between two mechanisms with unlike O–O lengths is unreliable.", "The products' complex is the lowest oxidised form that was found, which may lie further steps beyond the last saddle."], "members": [{"member": "Ge(OH)₃–SiH₃", "ωB97M-V": 78.0, "PBE0-D3(BJ)": 73.6, "r²SCAN-D4": 59.6, "LC-ωPBE-D3(BJ)": 118.6, "ωB97M-V in C-PCM": 76.7}, {"member": "Ge(SiH₃)(OH)₂–SiH₃", "ωB97M-V": 84.9, "PBE0-D3(BJ)": 79.8, "r²SCAN-D4": 68.3, "LC-ωPBE-D3(BJ)": 110.6, "CCSD(T)": 98.0, "ωB97M-V in C-PCM": 86.0}, {"member": "Ge(SiH₃)₂(OH)–SiH₃", "ωB97M-V": 82.1, "PBE0-D3(BJ)": 81.5, "r²SCAN-D4": 65.5, "LC-ωPBE-D3(BJ)": 119.3, "ωB97M-V in C-PCM": 85.2}, {"member": "Ge(SiH₃)₃–SiH₃", "ωB97M-V": 122.3, "PBE0-D3(BJ)": 112.6, "r²SCAN-D4": 94.2, "LC-ωPBE-D3(BJ)": 141.0, "ωB97M-V in C-PCM": 136.7}], "agreement": {"margin": 4.0, "all methods": {"on_each_member's_sign": {"agree": 4, "disagree": 0}, "on_each_pair's_order": {"agree": 3, "disagree": 1, "too_close_to_tell": 2}}, "PBE0-D3(BJ) against ωB97M-V": {"on_each_member's_sign": {"agree": 4, "disagree": 0}, "on_each_pair's_order": {"agree": 5, "disagree": 0, "too_close_to_tell": 1}, "mean_difference": -4.95, "mean_absolute_difference_as_percent_of_the_mean_size": 5.4, "mean_absolute_difference_in_changes_between_members_as_percent_of_their_mean_size": 20.6}, "r²SCAN-D4 against ωB97M-V": {"on_each_member's_sign": {"agree": 4, "disagree": 0}, "on_each_pair's_order": {"agree": 5, "disagree": 0, "too_close_to_tell": 1}, "mean_difference": -19.9, "mean_absolute_difference_as_percent_of_the_mean_size": 21.7, "mean_absolute_difference_in_changes_between_members_as_percent_of_their_mean_size": 26.8}, "LC-ωPBE-D3(BJ) against ωB97M-V": {"on_each_member's_sign": {"agree": 4, "disagree": 0}, "on_each_pair's_order": {"agree": 3, "disagree": 1, "too_close_to_tell": 2}, "mean_difference": 30.5, "mean_absolute_difference_as_percent_of_the_mean_size": 33.3, "mean_absolute_difference_in_changes_between_members_as_percent_of_their_mean_size": 56.9}, "ωB97M-V in C-PCM against ωB97M-V": {"on_each_member's_sign": {"agree": 4, "disagree": 0}, "on_each_pair's_order": {"agree": 5, "disagree": 0, "too_close_to_tell": 1}, "mean_difference": 4.32, "mean_absolute_difference_as_percent_of_the_mean_size": 5.4, "mean_absolute_difference_in_changes_between_members_as_percent_of_their_mean_size": 36.2}}}, {"quantity": "the free energy of the whole reaction with the neutral reagent, between separate molecules with no explicit water at 25 °C, in kJ/mol", "methods_and_checks": ["Each cluster is a free molecule, whose name gives the bond that breaks after a dash, or as atoms 1 and 2 of its SMILES, and one step's rate isn't a film's etch rate. The functionals' values are def2-TZVPD single points by PySCF 2.15.1, in SMD water unless another continuum is named, on B3LYP-D4's structures, which a learned potential proposed, and with B3LYP-D4's vibrations. Any CCSD(T) is Psi4 1.11's DLPNO, with MP2's correction to the basis limit and ωB97M-V's solvation. The separate reactants are the cluster alone, and the etchant with its waters, each at 1 mol/L but for water, which is pure.", "Against eight measured equilibria, ωB97M-V's net reactions are 28 kJ/mol (109%) too favourable for the four in which HF replaces a borate's OH, and 6 (47%) off on average for the rest."], "members": [{"member": "Ge(OH)₃–SiH₃", "ωB97M-V": -444.8, "PBE0-D3(BJ)": -425.0, "r²SCAN-D4": -436.9, "LC-ωPBE-D3(BJ)": -441.3, "CCSD(T)": -454.4, "ωB97M-V in C-PCM": -447.8}, {"member": "Ge(SiH₃)(OH)₂–SiH₃", "ωB97M-V": -456.6, "PBE0-D3(BJ)": -434.8, "r²SCAN-D4": -448.8, "LC-ωPBE-D3(BJ)": -449.6, "CCSD(T)": -465.3, "ωB97M-V in C-PCM": -457.1}, {"member": "Ge(SiH₃)₂(OH)–SiH₃", "ωB97M-V": -440.7, "PBE0-D3(BJ)": -417.7, "r²SCAN-D4": -430.6, "LC-ωPBE-D3(BJ)": -433.0, "CCSD(T)": -446.9, "ωB97M-V in C-PCM": -440.9}, {"member": "Ge(SiH₃)₃–SiH₃", "ωB97M-V": -399.5, "PBE0-D3(BJ)": -378.0, "r²SCAN-D4": -389.4, "LC-ωPBE-D3(BJ)": -391.3, "CCSD(T)": -404.0, "ωB97M-V in C-PCM": -398.9}], "agreement": {"margin": 4.0, "all methods": {"on_each_member's_sign": {"agree": 4, "disagree": 0}, "on_each_pair's_order": {"agree": 6, "disagree": 0}}, "PBE0-D3(BJ) against ωB97M-V": {"on_each_member's_sign": {"agree": 4, "disagree": 0}, "on_each_pair's_order": {"agree": 6, "disagree": 0}, "mean_difference": 21.5, "mean_absolute_difference_as_percent_of_the_mean_size": 4.9, "mean_absolute_difference_in_changes_between_members_as_percent_of_their_mean_size": 5.6}, "r²SCAN-D4 against ωB97M-V": {"on_each_member's_sign": {"agree": 4, "disagree": 0}, "on_each_pair's_order": {"agree": 6, "disagree": 0}, "mean_difference": 8.98, "mean_absolute_difference_as_percent_of_the_mean_size": 2.1, "mean_absolute_difference_in_changes_between_members_as_percent_of_their_mean_size": 5.2}, "LC-ωPBE-D3(BJ) against ωB97M-V": {"on_each_member's_sign": {"agree": 4, "disagree": 0}, "on_each_pair's_order": {"agree": 6, "disagree": 0}, "mean_difference": 6.6, "mean_absolute_difference_as_percent_of_the_mean_size": 1.5, "mean_absolute_difference_in_changes_between_members_as_percent_of_their_mean_size": 8.4}, "CCSD(T) against ωB97M-V": {"on_each_member's_sign": {"agree": 4, "disagree": 0}, "on_each_pair's_order": {"agree": 6, "disagree": 0}, "mean_difference": -7.25, "mean_absolute_difference_as_percent_of_the_mean_size": 1.7, "mean_absolute_difference_in_changes_between_members_as_percent_of_their_mean_size": 10.1}, "ωB97M-V in C-PCM against ωB97M-V": {"on_each_member's_sign": {"agree": 4, "disagree": 0}, "on_each_pair's_order": {"agree": 6, "disagree": 0}, "mean_difference": -0.775, "mean_absolute_difference_as_percent_of_the_mean_size": 0.2, "mean_absolute_difference_in_changes_between_members_as_percent_of_their_mean_size": 6.3}}}]}